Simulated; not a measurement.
{"subject": "Segregation of B in place of Si to the (111) twin boundary of NiSi (MnP type)", "series": ["Guests in place of Si at the (111) twin boundary of NiSi (MnP type), in which the guest changes", "B in place of Si at the grain boundaries of NiSi (MnP type), in which the boundary changes"], "method": "Plane-wave PAW r²SCAN, at a cutoff of 480 eV, with no spin–orbit coupling, zero-point energy or entropy. The periodic cell has 240 sites and one guest for every 1.14 nm² of the boundary, 10.1 Å from its images. Its size is fixed, and its second boundary, whose atoms are held, is 12.7 Å away. The learned potential PET-MAD proposed forms at the boundary from 36 starts. r²SCAN relaxed 5 of those forms, mostly the likeliest to be lowest. The perfect crystal, in a cell of 96 sites, was searched likewise. Throughout, the perfect crystal included, the guest replaces one Si atom. It may prefer another sort of site, which isn't compared here. A guest beside a vacancy wasn't tried, and a large one may lie lower there. Relaxations ran to 0.015 eV/Å, looser than the program's default, on 4 k-points with a Gaussian smearing of 0.25 eV. Each energy is a single point on 21 k-points, at a smearing of 0.15 eV, with a search for lower electronic states, extrapolated to no smearing. In those the program solves a few k-points and interpolates to the rest, which isn't its default, and the search's trials take a coarser mesh. The other cells' meshes are about as dense. The other methods are such single points on r²SCAN's lowest structures, scaled to their own volume of NiSi: PBEsol (360 eV, lengths × 0.9978) and RPBE (360 eV, lengths × 1.0162). Neighbours are an element's atoms up to 1.25 times as far as its nearest. A Bader charge is left out where the program warned that the basins are ill-defined. A segregation energy is a form's energy less that of the guest's lowest form in the perfect crystal, so a negative one means that the boundary binds it. Whether the guest would dissolve or precipitate isn't tested.", "known_errors": "In our tests on 6 cases in conducting compounds, twice the area moved the lowest segregation energy by 0.03 eV on average (3% of the mean size, and at most 0.05 eV), and the change in the work of separation by 0.02 eV on average (2% of the mean size, and at most 0.03 eV). Harder searches on other potentials found a form over 0.05 eV lower, in the bulk or at the boundary, in 1 of 20 random cases, and on the faces in 1 of 20. The wider cells were of NiAl, RuAl and TiN, the searches were in those, ZrN and TaN, and neither had a silicide or an antisite.", "lab_check": "Too few measurements could be compared to pass or fail our segregation energies in conducting compounds. Against the only one, a loosely measured free energy in NiAl, r²SCAN bound the guest too strongly, by 438% of the measured size.", "clean_boundary": {"method": "r²SCAN", "crystal": "MnP type", "disorientation_deg": 83.43, "energy_J_m2": 0.748, "excess_volume_A": 0.21, "work_of_separation_J_m2": 3.09, "roomiest_hole_radius_A": 2.15, "roomiest_hole_radius_in_the_bulk_A": 1.93, "repeat_in_coincidence_cells": 1, "found_by": "A search of 1,863 trials on interatomic potentials, ranked by the learned PET-MAD, varied the grains' slide, the boundary's number of atoms and its repeat, at the crystal's composition. r²SCAN relaxed the lowest candidates, and this is the lowest of those that ended soundly, or the simplest that ties with it."}, "in_the_perfect_crystal": [{"form": "in place of Si", "r²SCAN": {"site_without_the_guest": {"neighbours": "6 Ni at a mean 2.34 Å and 4 Si at a mean 2.91 Å", "Voronoi_volume_A3": 12.3}, "guest_to_neighbours_A": {"Ni": [2.07, 2.17, 2.17, 2.25, 2.32, 2.32], "Si": [2.57, 2.57]}, "guest_Voronoi_volume_A3": 10.8, "largest_move_of_the_host_A": 0.22, "guest_Bader_charge_e": -0.17}}], "at_the_boundary": [{"form": "in place of Si, 1.1 Å from the plane", "such_places_per_nm2": 5.25, "r²SCAN": {"site_without_the_guest": {"neighbours": "5 Ni at a mean 2.35 Å and 2 Si at a mean 2.41 Å", "Voronoi_volume_A3": 12.8}, "guest_to_neighbours_A": {"Si": [2.04, 2.38], "Ni": [2.07, 2.15, 2.16, 2.19]}, "guest_Voronoi_volume_A3": 10.6, "largest_move_of_the_host_A": 0.31, "guest_Bader_charge_e": -0.61, "segregation_energy_eV": -0.51}}, {"form": "in place of Si, 3.5 Å from the plane (the tightest site)", "such_places_per_nm2": 5.25, "r²SCAN": {"site_without_the_guest": {"neighbours": "6 Ni at a mean 2.32 Å and 6 Si at a mean 3.04 Å", "Voronoi_volume_A3": 12.1}, "guest_to_neighbours_A": {"Ni": [2.05, 2.06, 2.14, 2.22, 2.26, 2.39], "Si": [2.54, 2.65, 3.14, 3.17]}, "guest_Voronoi_volume_A3": 10.4, "largest_move_of_the_host_A": 0.3, "guest_Bader_charge_e": -0.12, "segregation_energy_eV": -0.14}}, {"form": "in place of Si, 1.3 Å from the plane (the roomiest site)", "such_places_per_nm2": 5.25, "r²SCAN": {"site_without_the_guest": {"neighbours": "5 Ni at a mean 2.31 Å and 6 Si at a mean 2.95 Å", "Voronoi_volume_A3": 13.1}, "guest_to_neighbours_A": {"Ni": [2.11, 2.11, 2.14, 2.2, 2.39], "Si": [2.12, 2.34, 2.47]}, "guest_Voronoi_volume_A3": 10.0, "largest_move_of_the_host_A": 1.01, "guest_Bader_charge_e": -0.44, "segregation_energy_eV": 0.03}}, {"form": "in place of Si, 1.3 Å from the plane", "such_places_per_nm2": 5.25, "r²SCAN": {"site_without_the_guest": {"neighbours": "6 Ni at a mean 2.35 Å and 3 Si at a mean 2.79 Å", "Voronoi_volume_A3": 12.5}, "guest_to_neighbours_A": {"Ni": [2.11, 2.16, 2.17, 2.17, 2.24, 2.44], "Si": [2.41, 2.6]}, "guest_Voronoi_volume_A3": 10.7, "largest_move_of_the_host_A": 0.26, "guest_Bader_charge_e": -0.19, "segregation_energy_eV": 0.21}}, {"form": "in place of Si, 1.6 Å from the plane", "such_places_per_nm2": 5.25, "r²SCAN": {"site_without_the_guest": {"neighbours": "6 Ni at a mean 2.35 Å and 3 Si at a mean 2.80 Å", "Voronoi_volume_A3": 12.5}, "guest_to_neighbours_A": {"Ni": [2.18, 2.19, 2.21, 2.21, 2.31, 2.35], "Si": [2.28, 2.64]}, "guest_Voronoi_volume_A3": 10.8, "largest_move_of_the_host_A": 0.19, "segregation_energy_eV": 0.21}}], "lowest_form": {"segregation_energy_eV": {"r²SCAN": -0.51, "PBEsol": -0.56, "RPBE": -0.5}, "agreement": "The methods agree on the sign. In r²SCAN, PBEsol and RPBE the boundary binds the guest. They span 0.06 eV, or 11% of the largest."}, "cohesion": {"method": "The cell is parted at the weakest cut that was found for the clean boundary (others may be as weak) by 13 Å of vacuum, with a dipole correction, and relaxed. The change in the work of separation is the guest's energy on the faces less that in its lowest form at the boundary (Rice and Wang's measure), so a positive one strengthens it and a negative one embrittles it. This is ideal brittle parting, with no plasticity, and it matters only as far as the guest gathers there. r²SCAN relaxed 5 of the potential's forms on the faces.", "lab_check": "Too few measurements could be compared to pass or fail our changes to cohesion in conducting compounds. r²SCAN had the right sign for 0 of 2 guests that mechanical tests find to strengthen NiAl's boundaries, or for 2 of 2 with the guest left where the cut finds it. No other compound was checked.", "with_the_guest_in_its_lowest_form_on_or_just_under_either_face": {"form": "in place of Si, 0.6 Å beneath the outermost plane of a face that ends in Ni and Si, though open to the vacuum", "r²SCAN": {"site_without_the_guest": {"neighbours": "4 Ni at a mean 2.30 Å and 1 Si at a mean 2.45 Å"}, "guest_off_that_site_A": 0.67, "guest_to_neighbours_A": {"Ni": [1.97, 2.01, 2.1, 2.13], "Si": [2.16, 2.61]}, "largest_move_of_the_host_A": 0.16, "guest_Bader_charge_e": -0.27, "change_in_work_function_eV": -0.02, "segregation_energy_eV": -0.58}, "change_in_work_of_separation_eV_per_guest": {"r²SCAN": -0.07, "PBEsol": 0.0, "RPBE": -0.1}, "at_this_coverage": {"r²SCAN": {"J_m2": -0.01, "percent_of_the_clean_work": -0.3}}, "agreement": "In r²SCAN and RPBE it lowers the work of separation of the boundary. In PBEsol the value is within 0.05 eV of zero. They span 0.10 eV, or 100% of the largest."}, "with_the_guest_left_where_that_cut_finds_it": "the same form"}, "structure": {"about": "The lowest form at the boundary, relaxed in r²SCAN, in Å, from the guest outwards. The boundary is normal to z.", "cell": [[10.385, 6.233, 0.0], [-7.94, 6.233, 0.0], [0.0, 0.0, 25.423]], "atoms": "B 0.00 0.00 0.00; Si -0.04 -0.03 2.04; Ni -1.48 0.89 -1.14; Ni -0.57 -1.49 -1.44; Ni 1.55 -1.51 -0.02; Ni 0.55 2.11 -0.21; Si 2.25 0.62 -0.44; Ni -2.37 -0.34 1.20; Si 0.20 1.68 -2.51; Si 1.70 -1.23 -2.25; Si -2.25 -2.28 -0.07; Si 0.19 -3.28 -0.11; Si -1.65 2.93 -0.12; Ni 1.67 -1.58 2.51; Ni 0.61 2.15 2.70; Si -1.94 -0.56 -2.98; Si 2.33 0.61 2.87; Ni 2.80 2.17 1.21; Ni 0.30 -0.28 -3.75; Ni 2.43 0.94 -2.79; Si -3.77 0.62 -0.44; Ni 3.71 -0.35 1.19; Ni -1.50 0.92 3.59; Si -2.23 -2.27 2.49; Si 0.23 -3.29 2.52; Ni -3.33 2.19 1.21; Si -1.61 2.94 2.52; Ni -0.55 -1.53 3.88; Si -2.25 2.65 -2.63; Si -0.45 -3.48 -2.64; Si 2.02 3.93 -0.08; Si 3.81 -2.26 -0.09; Ni -1.48 -4.06 1.21; Ni 1.57 3.49 -2.43; Ni -2.70 -2.73 -2.43; Ni -0.19 4.64 -0.08; Ni -3.68 0.95 -2.78; Ni -4.46 -1.58 -0.08; Si -3.76 0.61 2.86; Ni 4.53 0.95 -1.25; Ni 3.42 -2.75 -2.46; Ni 1.28 -2.77 -4.01; Si 2.05 3.95 2.51; Si -4.41 -1.21 -2.28; Si 1.71 -1.22 4.70; Si 3.88 -2.27 2.51; Si 4.14 -0.58 -3.03; Si 0.20 1.70 4.96; Ni -0.16 4.65 2.51; Ni -0.56 3.44 -3.99; Ni -4.45 -1.59 2.51; Si 4.48 2.94 -0.12; Si -0.44 1.46 -5.16; Si 3.82 2.69 -2.67; Ni 0.28 -5.26 -1.26; Si 2.01 0.46 -5.10; Ni -3.68 -4.08 -0.32; Si -0.14 5.03 -2.28; Ni -1.84 -0.30 -5.29; Si -1.93 -0.56 5.41; Si -0.13 -1.82 -5.52; Ni 2.43 0.95 5.21; Si -2.58 -2.47 -4.72; Si 4.49 2.93 2.54; Ni -5.53 2.17 -0.33; Ni 5.52 -1.58 -1.53; Ni 4.57 0.95 3.70; Si -1.95 -5.62 -0.43; Si 6.02 -0.05 0.08; Ni -2.69 2.23 -4.94; Ni -3.67 -4.08 2.75; Si -2.25 2.67 5.06; Si -0.43 -3.49 5.08; Ni -2.68 -2.72 4.86; Ni 0.30 -0.28 6.18; Si -6.19 -0.04 0.08; Ni 1.58 3.50 4.86; Ni -1.85 -5.27 -2.77; Si 1.70 3.75 -4.72; Ni -0.87 -3.99 -4.94; Si 3.54 -2.47 -4.74; Ni 3.41 2.23 -4.96; Ni -3.67 0.95 5.20; Ni 0.29 -5.27 3.70; Si 6.04 -0.05 2.35; Ni -5.50 2.15 2.76; Si -4.10 0.46 -5.09; Si -4.40 -1.21 4.71; Ni 3.43 -2.74 4.88; Si -1.93 -5.62 2.87; Si -6.18 -0.05 2.35; Si -5.92 1.72 -2.59; Ni 2.13 -1.53 -6.25; Ni 4.27 -0.30 -5.32; Ni -4.84 -2.78 -4.01; Si 4.15 -0.58 5.46; Si -0.12 5.03 4.71; Si 3.84 2.70 5.10; Ni -5.83 -0.28 -3.77; Ni 1.28 2.21 -6.49; Ni 5.55 -1.57 3.97; Si 6.29 1.71 -2.58; Ni -6.70 -1.56 -1.53; Ni 1.29 -2.77 6.45; Ni -0.55 3.44 6.43; Ni 6.40 -0.28 -3.76; Ni -3.98 -1.53 -6.24; Ni -0.85 0.98 -7.49; Ni -1.84 -5.26 5.21; Si -0.43 1.46 7.59; Si 2.02 0.46 7.52; Si 1.39 0.22 -7.68; Si 5.67 1.46 -5.17; Ni 0.30 4.71 -6.24; Ni -6.67 -1.56 3.97; Ni -1.83 -0.30 7.72; Si -5.91 1.72 5.02; Si -2.26 -0.77 -7.59; Ni -0.01 -1.57 -7.81; Si -2.56 -2.46 7.15; Si -2.57 2.50 -7.23; Ni -2.69 2.23 7.37; Si -0.12 -1.82 7.95; Si -0.74 -3.73 -7.23; Ni -2.99 -4.02 -6.49; Si 6.31 1.72 5.01; Si 1.71 3.76 7.16; Si 5.99 -1.84 -5.52; Si 3.54 -2.47 7.17; Ni -4.82 2.21 -6.50; Ni -0.86 -3.99 7.37; Ni 3.42 2.23 7.39; Si 3.54 2.50 -7.24; Si -6.55 1.47 -5.17; Ni -5.81 -0.28 6.20; Ni -4.83 -2.78 6.45; Si -6.24 -1.83 -5.53; Si 3.85 -0.77 -7.60; Si -4.08 0.47 7.52; Ni -8.48 -0.35 1.21; Si -0.13 3.14 -7.99; Si -8.08 -0.57 -3.02; Si 1.71 -3.09 -7.99; Ni 4.28 -0.30 7.75; Ni 6.41 -0.28 6.20; Si -4.72 0.21 -7.68; Ni 2.14 -1.53 8.68; Ni 5.26 0.98 -7.49; Ni 1.29 2.21 8.92; Ni -2.12 -2.74 -8.73; Ni -2.98 0.98 -9.00; Ni -7.95 -0.30 -5.31; Si 2.02 5.46 -7.60; Ni 3.13 0.98 -9.01; Si 8.12 0.47 -5.09; Si 5.67 1.47 7.60; Si -4.40 -3.09 -7.99; Ni 2.15 3.49 -8.74; Ni -3.97 -1.52 8.67; Si -8.06 -0.57 5.45; Ni 0.31 4.71 8.67; Si -0.76 1.31 -9.84; Ni 3.99 -2.74 -8.74; Ni 0.98 -0.23 -9.94; Ni -0.84 0.98 9.91; Ni 6.10 -1.57 -7.81; Ni -6.11 -1.57 -7.82; Si 5.99 -1.84 7.95; Si -6.54 1.47 7.60; Si 1.39 0.22 10.11; Ni -2.99 -4.01 8.92; Ni -6.95 0.98 -7.49; Si -6.23 -1.83 7.96; Si -2.25 -0.77 10.02; Si -2.56 2.50 9.66; Ni 0.00 -1.57 10.25; Ni -4.82 2.21 8.93; Si -0.73 -3.73 9.67; Si -0.46 -2.02 -10.20; Ni -1.15 -5.25 -9.00; Si 3.54 2.50 9.67; Si -2.91 -1.00 -10.16; Si 1.65 1.97 -10.36; Ni 1.75 -2.71 -10.20; Si 3.20 -1.00 -10.16; Si 7.49 0.22 -7.68; Si 3.86 -0.77 10.03; Ni -0.08 3.52 -10.20; Si -0.12 3.15 10.42; Si 1.71 -3.09 10.42; Si 8.14 0.47 7.52; Ni -7.94 -0.30 7.74; Si -4.72 0.21 10.11; Ni -5.13 -0.22 -9.94; Ni 5.27 0.98 9.92; Si 5.35 1.31 -9.84; Ni -4.35 -2.71 -10.20; Si -4.45 1.98 -10.36; Si -2.62 -4.26 -10.36; Si 1.37 5.23 -10.16; Ni -1.22 -0.25 -11.50; Si 2.02 5.46 10.03; Ni -2.12 -2.74 11.16; Si -4.40 -3.09 10.42; Si 5.65 -2.02 -10.20; Ni -2.98 0.98 11.43; Ni 3.13 0.98 11.44; Ni 2.15 3.49 11.17; Ni -2.15 2.28 -11.50; Ni 6.11 -1.57 10.24; Ni -6.11 -1.57 10.25; Si -6.87 1.32 -9.84; Ni -6.95 0.98 9.92; Ni -0.32 -3.95 -11.50; Ni 3.99 -2.74 11.17; Ni 7.09 -0.22 -9.94; Si -6.57 -2.02 -10.20; Si -0.76 1.31 12.27; Ni 3.95 2.28 -11.50; Ni 0.98 -0.23 12.37; Ni 4.89 -0.25 -11.50; Si 7.50 0.22 10.11; Ni -1.15 -5.25 11.43; Si -0.46 -2.02 12.63; Si 1.65 1.97 -12.63; Si -2.91 -1.00 12.59; Si 3.20 -1.00 12.59; Ni 1.75 -2.71 12.63; Ni -0.08 3.52 12.63; Ni -5.13 -0.22 12.37; Si 5.35 1.31 12.27; Si -4.45 1.98 -12.63; Si -2.62 -4.26 -12.63; Ni -4.35 -2.71 12.63; Ni -7.33 -0.25 -11.50; Si 1.37 5.23 12.59; Si 5.65 -2.02 12.63; Si -6.87 1.32 12.27; Ni 7.09 -0.22 12.37; Si -6.57 -2.02 12.63"}, "run_times": ["relaxations with the learned potential PET-MAD, which propose the guest's sites, 3 runs (96 to 240 atoms): 75 to 630 s each on 16 vCPUs (AMD EPYC).", "r²SCAN relaxation, 2 runs (96 atoms): 98 to 106 s each on 8 vCPUs (AMD EPYC).", "r²SCAN single point, with a search for lower electronic states, in the DFT code, 2 runs (96 atoms): 336 to 382 s each on 8 vCPUs (AMD EPYC).", "PBEsol stresses of the perfect crystal, for its lattice, in the DFT code (8 atoms): 54 s on 16 vCPUs (AMD EPYC).", "PBEsol single point, with a search for lower electronic states, in the DFT code, 2 runs (96 atoms): 165 to 530 s each on 8 vCPUs (AMD EPYC, Intel Xeon).", "RPBE stresses of the perfect crystal, for its lattice, in the DFT code (8 atoms): 49 s on 16 vCPUs (AMD EPYC).", "RPBE single point, with a search for lower electronic states, in the DFT code, 2 runs (96 atoms): 156 to 212 s each on 8 vCPUs (AMD EPYC).", "r²SCAN relaxation, 2 runs (240 atoms): 13 to 20 s each on one H200.", "r²SCAN relaxation, 7 runs (240 atoms): 226 to 723 s each on 16 vCPUs (AMD EPYC, Intel Xeon).", "r²SCAN single point, with a search for lower electronic states, in the DFT code, 8 runs (240 atoms): 58 to 108 s each on one H100.", "PBEsol single point, with a search for lower electronic states, in the DFT code, 2 runs (240 atoms): 32 to 52 s each on one H100.", "PBEsol single point, with a search for lower electronic states, in the DFT code, 2 runs (240 atoms): 35 to 40 s each on one H200.", "RPBE single point, with a search for lower electronic states, in the DFT code, 2 runs (240 atoms): 33 to 52 s each on one H100.", "RPBE single point, with a search for lower electronic states, in the DFT code, 2 runs (240 atoms): 29 to 43 s each on one H200.", "r²SCAN relaxation, 8 runs (240 atoms): 16 to 30 s each on one H100.", "r²SCAN single point, with a search for lower electronic states, in the DFT code (240 atoms): 107 s on one H200."]}